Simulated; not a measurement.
{"formula": "Mn2VAl", "space_group": "Fm-3m", "property": "surface energy and work function", "of": {"face": "(1 0 0)", "terminations": ["VAl, with 2 Mn at 1.51 Å beneath it as cut", "2 Mn, with VAl at 1.51 Å beneath it as cut"]}, "method": {"name": "r²SCAN on a slab", "program": "dft", "known_error": "In our r²SCAN tests on four faces of Fe and Ni, work functions were 0.25 to 1.0 eV too low, and Fe's mean surface energy matched measurement; other magnets' are untested."}, "notes": ["The slab was started in the crystal's magnetic order, and no other was tried at the face.", "The surface stress is rough: in our test on one face of a metal, it went from 0.8 to 1.9 N/m with the mesh and the thickness.", "The moments are sizes, for each element's outermost atoms, however deep those lie. Each is within a sphere whose radius is about 0.4 of its atom's shortest bond, so a change in that bond at the face changes the value by that alone.", "The cut breaks 21.8 Mn–Al (2.62 Å), 21.8 Mn–V (2.62 Å), 10.9 Mn–Mn (3.03 Å) and 10.9 V–Al (3.03 Å) bonds per nm², for the two new faces together.", "The slab's two sides differ, so its energy and stress are their means, and any pair of numbers is in the order of the terminations.", "The slab is bare and stoichiometric. A learned potential (PET-OMat) chose its cut and starting positions, from which r²SCAN relaxed it, with its middle held. A reconstruction may have been missed, and no other thickness was tried.", "The remaining notes are on the crystal's structure and ground state.", "r²SCAN can give a metal moments that are too large, or that the real one lacks, and can choose the wrong order.", "r²SCAN's large moments on Mn made several metals' volumes over 5% too large in our tests."], "structure": {"cell": {"a": 6.055}, "sites": [["Mn", "8c", 0.25, 0.25, 0.25], ["V", "4a", 0, 0, 0], ["Al", "4b", 0.5, 0.5, 0.5]], "relaxed_in": "r²SCAN", "starting_structure": "a calculated one from the Materials Project", "slab": {"atoms": 16, "thickness_A": 12.1, "surface_cell": {"a": 4.28, "b": 4.28, "gamma": 90.0}}}, "values": {"mean_surface_energy_J_per_m2": 1.93, "work_function_eV": [3.79, 3.67], "mean_tensile_surface_stress_averaged_over_directions_N_per_m": 1.8, "outer_atoms_move_out_from_slab_middle_A": [{"V": -0.1, "Al": -0.05}, {"Mn": 0.05}], "moment_within_spheres_of_topmost_atoms_μB": [{"V": 2.38, "Mn": 3.16}, {"V": 2.14, "Mn": 3.95}], "their_moment_within_spheres_in_the_crystal_μB": [{"V": 2.02, "Mn": 3.29}, {"V": 2.02, "Mn": 3.29}]}, "ground_state": {"method": "r²SCAN", "program": "dft", "energy_above_hull_meV_per_atom": 0, "magnetic_order": "ferrimagnetic"}, "run_times": {"this_property": ["The learned potential PET-OMat, first guess at the structure, which DFT may not use (4 atoms): 8 s on 4 vCPUs (AMD EPYC).", "The learned potential PET-OMat, screening and relaxations of candidate slabs, 3 runs (at most 96 atoms): from 19 s (1 face) to 63 s (8 faces) on 16 vCPUs (AMD EPYC), summing to 1.9 min.", "r²SCAN relaxation in a fixed cell, 5 runs (spin-polarised, cell with vacuum): from 20 s (12 atoms, 81 k-points, 5 steps) to 2.3 min (24 atoms, 45 k-points, 6 steps) on 16 vCPUs (AMD EPYC), summing to 4.4 min.", "r²SCAN single point, 6 runs (spin-polarised): from 16 s (12 atoms, 169 k-points, cell with vacuum) to 1.8 min (24 atoms, 104 k-points, cell with vacuum) on 16 vCPUs (AMD EPYC), summing to 5.4 min.", "r²SCAN single point, 3 runs (4 atoms, spin-polarised): from 57 s (3,211 k-points) to 1.9 min (3,627 k-points) on 4 vCPUs (AMD EPYC), summing to 3.9 min.", "Together these used 3.4 vCPU-hours.", "These runs were for 5 cuts of its faces together."]}}